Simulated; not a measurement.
{"formula": "Ta5Ge3", "space_group": "I4/mcm", "property": "lattice thermal conductivity", "of": {"temperature_K": 300}, "method": {"name": "the phonons' Boltzmann equation with three-phonon, four-phonon and isotope scattering but none by electrons, and wave-like tunnelling between branches, on forces from r²SCAN", "program": "The DFT code, phono3py 4.13 and FourPhonon 1.3, with our own scripts for the force constants", "known_error": "In our test on six metals, against the lattice's part in published calculations that have the electrons' scattering, three came within 15% and three were about 2 to 4 times too high, and four carbides and nitrides that we checked for their high values were 4 to 9 times too high."}, "notes": ["The conductivity is a mean over directions, for the perfect lattice as it is at 0 K, whether or not that survives to this temperature.", "The force constants were fitted to the forces in 68 randomly displaced supercells, without the long-range forces of Born charges, which need a gap.", "In r²SCAN the crystal has no gap, or one of under 0.1 eV. Heat that electrons carry, which is most of a good metal's, is left out, and so is their scattering of phonons. In our test, InAs, InSb and black phosphorus, whose calculated gaps are under 0.1 eV, came within 13% of their measured conductivities. Cu, TiC and θ-TaN came within 15% of the lattice's part in published calculations that have that scattering, but W was 4 times as high. Al was about 2 to 3.5 times as high as published even without it. TiN, HfN, TaC and NbC, which were checked for their high values, were 4 to 9 times as high as published lattice parts.", "The strongest bonds set the cubic forces' share, which says little of a loosely held atom.", "The carriers' medians are weighted by the heat that each mode carries, and that of the free path needn't be the product of the other two. These medians follow whichever modes still carry the heat, so more scattering can raise them.", "Branches are counted from the lowest at each wavevector.", "The phonons' mesh has 490 wavevectors, and a listed mode's share of the heat is that of all its equivalent wavevectors together. The modes nearest Γ also stand for the longer waves that the mesh misses, so their shares, and those of the lowest frequencies, depend on the mesh.", "Tunnelling between branches is in the conductivity, and is left out of the shares of the heat and of the medians. Tunnelling isn't calculated again for any figure in grains, with one isotope or without four-phonon scattering.", "The grains' walls are taken to scatter every phonon.", "The heat capacity and the diffusivity too are the vibrations' alone.", "The supercells' electrons are smeared by 0.2 eV, which weakens any anomaly that comes from the Fermi surface.", "Wavevectors q are in the reciprocal axes of the conventional cell.", "The values leave out spin–orbit coupling."], "caution": "Some of these results are doubtful; see the notes after them.", "values": {"conductivity_W_per_m_K": 9.2, "conductivity_by_axis_W_per_m_K": {"a": 9.8, "b": 9.8, "c": 7.9}, "isotopically_pure_conductivity_W_per_m_K": 9.3, "conductivity_in_100_nm_grains_W_per_m_K": 5.2, "lattice_thermal_diffusivity_mm2_per_s": 3.9, "isochoric_heat_capacity_MJ_per_m3_K": 2.36, "heat_carriers": {"median_free_path_nm": 65, "median_speed_km_per_s": 2.7, "median_lifetime_ps": 26, "percent_of_heat_capacity_that_carries_half_the_heat": 0.95}, "frequency_below_which_heat_is_carried_cm-1": {"50%": 63, "90%": 120}, "percent_of_heat_by_frequency_cm-1": {"0 to 40": 23, "40 to 60": 23, "60 to 80": 22, "80 to 100": 15, "100 to 120": 6, "120 to 140": 3, "140 to 160": 4, "over 160": 3}, "percent_of_heat_by_branch": {"1": 21, "2": 20, "3": 32, "4": 3, "5": 3, "6": 2, "7 to 48": 19}, "modes_that_carry_the_most_heat": [{"branch": 3, "at": "q = (1/7, 0, 0)", "equivalent_wavevectors": 4, "frequency_cm-1": 38, "speed_km_per_s": 5.1, "lifetime_ps": 71, "percent_of_heat": 5.3}, {"branch": 3, "at": "q = (1/7, 0, 1/5)", "equivalent_wavevectors": 8, "frequency_cm-1": 46, "speed_km_per_s": 4.8, "lifetime_ps": 40, "percent_of_heat": 4.2}, {"branch": 3, "at": "q = (2/7, 1/7, 1/5)", "equivalent_wavevectors": 16, "frequency_cm-1": 81, "speed_km_per_s": 3.7, "lifetime_ps": 33, "percent_of_heat": 3.0}, {"branch": 3, "at": "q = (1/7, 1/7, 1/5)", "equivalent_wavevectors": 8, "frequency_cm-1": 58, "speed_km_per_s": 4.6, "lifetime_ps": 34, "percent_of_heat": 2.9}, {"branch": 3, "at": "q = (1/7, 1/7, 0)", "equivalent_wavevectors": 4, "frequency_cm-1": 51, "speed_km_per_s": 4.7, "lifetime_ps": 48, "percent_of_heat": 2.5}, {"branch": 3, "at": "q = (1/7, 0, 2/5)", "equivalent_wavevectors": 8, "frequency_cm-1": 63, "speed_km_per_s": 4.2, "lifetime_ps": 38, "percent_of_heat": 2.3}, {"branch": 3, "at": "q = (0, 0, 1/5)", "equivalent_wavevectors": 2, "frequency_cm-1": 27, "speed_km_per_s": 4.8, "lifetime_ps": 97, "percent_of_heat": 2.2}, {"branch": 3, "at": "q = (2/7, 1/7, 0)", "equivalent_wavevectors": 8, "frequency_cm-1": 78, "speed_km_per_s": 3.9, "lifetime_ps": 39, "percent_of_heat": 2.0}], "heat_capacity_weighted_anharmonic_linewidth_percent_of_frequency": 0.46, "cubic_forces_at_classical_thermal_displacements_percent_of_harmonic": 11, "four_phonon_percent_of_heat_carrying_phonons_scattering": 4, "tunnelling_percent_of_conductivity": 2}, "structure": {"cell": {"a": 6.627, "c": 12.023}, "sites": [["Ta", "4c", 0, 0, 0], ["Ta", "16l", 0.1608, 0.6608, 0.1539], ["Ge", "4a", 0, 0, 0.25], ["Ge", "8h", 0.364, 0.864, 0]], "relaxed_in": "r²SCAN", "starting_structure": "a calculated one from the Materials Project"}, "ground_state": {"method": "r²SCAN", "program": "dft", "energy_above_hull_meV_per_atom": 0, "magnetic_order": "none"}, "notes_on_the_results": {"notes": ["Its phonons live so long that scattering by electrons, which is left out, may well dominate. So the conductivity may be several times too high, and fall too fast with temperature.", "The conductivity would be 5% higher without four-phonon scattering, and unchanged in the relaxation-time approximation.", "Our own correction for the longest sound waves, which phono3py's mesh samples poorly, gives 12% of the conductivity.", "A separate calculation of its harmonic spectrum, by frozen waves, found no imaginary mode at its own wavevectors."]}, "run_times": {"this_property": ["Drawing of randomly displaced supercells: 1 s on 4 vCPUs (Intel Xeon).", "r²SCAN single point, 72 runs: from 20 s (48 atoms, 16 k-points) to 3.9 min (80 atoms, 60 k-points) on 16 vCPUs, summing to 65 min.", "phono3py and FourPhonon, phonon Boltzmann transport with three-phonon scattering and randomly sampled four-phonon processes, after a fit of force constants to given forces (16 atoms, 490 three-phonon q-points): 2.5 min on 16 vCPUs (AMD EPYC).", "Together these used 18 vCPU-hours."]}}